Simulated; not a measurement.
{"material": "A free film of cubic (fluorite, Fm-3m) CeO2 with (110) faces, 8 layers of cations thick, at its crystal's own lattice, with 2 × (H2O taken up) on each face of the cell", "series": ["A free film of cubic (fluorite, Fm-3m) CeO2 with (110) faces, 8 layers of cations thick, at its crystal's own lattice, with both faces ended alike. What changes is the ending.", "A free film of cubic (fluorite, Fm-3m) CeO2 with (110) faces, 8 layers of cations thick, at its crystal's own lattice, with n × (H2O taken up) on each face of the cell. What changes is the number n."], "method": "Plane-wave PAW DFT in VASP 6.6.1, with static nuclei and a 600 eV cutoff, on a neutral periodic film of Ce16O36H8 with 14 Å of vacuum and a dipole correction. It was cut from the crystal's r²SCAN+rVV10 structure (indexed on a cell of 5.427, 5.427 and 5.427 Å at 90.0°, 90.0° and 90.0°), with a face of 5.427 × 7.675 Å at 90.0°. Energies are on a 2×1 k-mesh that is shifted off Γ. Levels are on a 2×2 one with Γ, which can miss a band's edge, and so are HSE06's energies, as differences from r²SCAN+rVV10's. One-shot HSE06 is HSE06's energy and levels on r²SCAN+rVV10's orbitals, without self-consistency. There is no vibrational energy, substrate or electrode. The learned potential PET-MAD, with an electrostatic term of ours, relaxed 543 arrangements of a face on 1 cut of the crystal, with the inside held, and then 33 whole films. It also relaxed 1 start made from the forms that like films take at another thickness or strain, in a smaller cell or in a like compound. With steps from PET-MAD, r²SCAN+rVV10 relaxed 4 structures, and this is the lowest that keeps the phase. The others ended +0.00, +0.14 and +0.14 eV from it. No larger cell was searched, and no other phase unless this film or a like one fell into it. Every atom was free, with no symmetry. The other functionals' values are single points on that structure and on its crystal's. By our own marks, a film keeps its phase if at most a twentieth of its middle layers' bonds break, as few are new, and as vectors they lie within 0.35 Å of the crystal's on average. A bond that moves by over 1.2 Å counts as broken.", "known_errors": ["r²SCAN+rVV10's adsorption energies of water, with no vibrations, against 10 heats measured on oxides' powders: 39% off on average (our mark is 25%), and 10 are too large in size; the changes between them are 59% off (mark 50%), and 26 of 33 go the right way. This missed our marks.", "r²SCAN+rVV10's adsorption energies of water and ammonia, with no vibrations, against 6 from thermal desorption off single faces of TiO2 and MgO: 24% off on average (our mark is 25%), and 5 are too large in size; the changes between them are 40% off (mark 50%), and 6 of 6 go the right way. This met our marks.", "r²SCAN+rVV10's surface energies with water, against 7 measured on powders: 62% off on average (our mark is 25%), and 0 are too large in size; the changes between them are 92% off (mark 50%), and 13 of 17 go the right way. This missed our marks.", "The crystals' ionisation energies in HSE06, one-shot or self-consistent, against 9 from photoemission on oxides and GaN: 7% off on average (our mark is 10%), and 3 are too large in size; the changes between them are 71% off (mark 50%), and 24 of 27 go the right way. This missed our marks.", "A search with twice the effort, from another seed, found a lower form, by over 0.02 J/m², in 3 of 34 films with an ending or moved ions that keep their phase. The largest gain was 0.09 J/m², or 8% of their mean surface energy.", "The records give the forms so found, but a film with no such start may have missed as much.", "With hydrogen on the faces, the levels depend on which of several nearly tied arrangements is lowest. In 33 of our first 94 watered films with several forms, those within 0.1 eV of each other differed by over 0.5 eV in the vacuum's step, and by up to 1.9 eV, or 30% of an ionisation energy.", "In PBEsol, Quantum ESPRESSO's energies for each area differ from VASP's by 1.1% on average, in 82 of our bare films.", "On average over the 20 of our bare CeO2 films that had both, one-shot HSE06 differs from self-consistent HSE06 by 1.1% in the energy for each area, -0.05 eV (-0.7%) in the ionisation energy and +1.02 eV (+32.1%) in the gap."], "thickness_at_the_crystal's_density_nm": 1.53, "r²SCAN+rVV10_phase": "Of the 96 bonds that its middle has as cut, it has broken 0, and it has made 0 new. As vectors they lie 0.05 Å from the crystal's. The coordination there is 8.0. So it keeps its phase.", "energies": {"about": "The film's energy over that of its crystal and the gases, for the area of its two faces, so it's their mean. The cell takes up 4 H2O, as free molecules at 0 K.", "surface_energy_J_per_m2": {"r²SCAN+rVV10": 0.542, "r²SCAN": 0.401, "PBEsol": 0.376, "LDA": 0.36, "one-shot HSE06": 0.375, "spread_as_percent_of_the_main_value": 34}, "the_compound's_usual_phase": "cubic (fluorite, Fm-3m)", "the_film's_energy_over_that_phase's_crystal_and_the_gases_meV_per_cation": {"r²SCAN+rVV10": 176.1, "r²SCAN": 130.4, "PBEsol": 122.0, "LDA": 116.8, "one-shot HSE06": 121.8}, "coverage": "4.80 × (H2O taken up) per nm²", "energy_of_the_change_from_the_bare_film_eV": {"for": "each (H2O taken up)", "r²SCAN+rVV10": -1.16, "r²SCAN": -1.061, "PBEsol": -1.012, "LDA": -1.276, "one-shot HSE06": -1.024, "methods_agree_on_the_sign": "yes"}}, "r²SCAN+rVV10_stress": {"about": "The film's stress beyond its crystal's, as the mean of its two faces. It's positive where a face would shrink, and x is along the cell's first axis.", "surface_stress_N_per_m": {"xx": -0.46, "yy": 2.21, "xy": 0.04}}, "levels_eV": {"the_top's_vacuum_over_the_bottom's": {"r²SCAN+rVV10": -0.02, "r²SCAN": -0.02, "PBEsol": -0.02, "LDA": -0.02}, "about_the_edges": "Against the vacuum beside each face. The film's own edges are its last filled and first empty levels, wherever in the film they lie. The crystal's edges are those of the bulk, placed by the mean potential at the middle layers' cations, so they leave out surface states and confinement.", "the_film's_own_edges": {"r²SCAN+rVV10": {"top": {"ionisation_energy": 5.64, "electron_affinity": 3.56}, "bottom": {"ionisation_energy": 5.66, "electron_affinity": 3.58}, "gap": 2.07}, "one-shot HSE06": {"top": {"ionisation_energy": 6.2, "electron_affinity": 1.83}, "bottom": {"ionisation_energy": 6.22, "electron_affinity": 1.85}, "gap": 4.37}}, "the_crystal's_edges": {"r²SCAN+rVV10": {"top": {"ionisation_energy": 5.76, "electron_affinity": 3.58}, "bottom": {"ionisation_energy": 5.78, "electron_affinity": 3.6}, "gap": 2.18}, "one-shot HSE06": {"top": {"ionisation_energy": 6.29, "electron_affinity": 1.85}, "bottom": {"ionisation_energy": 6.31, "electron_affinity": 1.87}, "gap": 4.44}}, "change_in_the_crystal's_ionisation_energy_from_the_bare_film_as_the_faces'_mean": {"r²SCAN+rVV10": 0.26, "one-shot HSE06": 0.26, "methods_agree_on_the_sign": "yes"}}, "r²SCAN+rVV10_structure": {"about": "Coordinations are Hoppe's effective ones, with their weighted bond lengths. An anion's charge is Bader's, with its hydrogens'. A face's anions are those down to 1.2 Å under its outer layer of cations.", "space_group_within_0.05_A": "P1", "its_cut_leaves_two_like_faces": true, "the_crystal": {"coordination": 8.0, "bond_A": 2.35, "bader_charge_e": 2.38, "anions": ["8 O on 4 cations at 2.35 Å, -1.19 e"]}, "layers_of_cations_from_the_top": {"coordination": [6.5, 7.9, 8.0, 8.0, 8.0, 8.0, 7.9, 6.5], "bond_A": [2.302, 2.348, 2.35, 2.349, 2.349, 2.35, 2.348, 2.302], "bader_charge_e": [2.39, 2.39, 2.38, 2.38, 2.38, 2.38, 2.39, 2.39]}, "spacings_between_them_A": [1.814, 1.965, 1.898, 1.933, 1.898, 1.964, 1.815], "their_changes_from_the_crystal's_percent": [-5.4, 2.4, -1.1, 0.8, -1.1, 2.4, -5.4], "each_face's_anions_and_any_foreign_ones_inside": {"top": ["3 O on 3 cations at 2.28 Å, -1.14 e", "1 OH on 1 cation at 2.27 Å, -0.68 e", "1 OH on 3 cations at 2.51 Å, -0.66 e", "1 OH2 on 1 cation at 2.55 Å, -0.01 e"], "bottom": ["3 O on 3 cations at 2.28 Å, -1.14 e", "1 OH on 1 cation at 2.27 Å, -0.68 e", "1 OH on 3 cations at 2.51 Å, -0.66 e", "1 OH2 on 1 cation at 2.55 Å, -0.01 e"]}, "cell_A": [[5.427, 0.0, 0.0], [0.0, 7.675, 0.0], [0.0, 0.0, 33.3]], "fractional_positions": {"H": "0.3487 0.8100 0.7903; 0.5007 0.2486 0.7900; 0.4661 0.9805 0.7710; 0.8943 0.0003 0.7276; 0.6017 0.2499 0.2725; 0.0293 0.2691 0.2291; 0.9813 0.0032 0.2103; 0.1466 0.4396 0.2097", "O": "0.4707 0.8467 0.7712; 0.4621 0.1829 0.7663; 0.7712 0.9962 0.7067; 0.2438 0.5045 0.7017; 0.7201 0.5019 0.7005; 0.2782 0.9973 0.6954; 0.7390 0.2417 0.6454; 0.7378 0.7578 0.6448; 0.2379 0.2572 0.6435; 0.2389 0.7427 0.6428; 0.7470 0.4993 0.5877; 0.2517 0.0000 0.5868; 0.7517 0.0005 0.5858; 0.2485 0.4998 0.5854; 0.7471 0.7480 0.5290; 0.2477 0.2483 0.5289; 0.7474 0.2518 0.5287; 0.2471 0.7516 0.5285; 0.2492 0.4983 0.4715; 0.7489 0.9981 0.4713; 0.2487 0.0016 0.4711; 0.7493 0.5019 0.4710; 0.2479 0.7501 0.4146; 0.7446 0.2494 0.4142; 0.2446 0.2498 0.4132; 0.7493 0.7505 0.4123; 0.2575 0.5070 0.3572; 0.2584 0.9927 0.3565; 0.7585 0.4922 0.3552; 0.7573 0.0082 0.3547; 0.2181 0.2524 0.3046; 0.7763 0.7481 0.2995; 0.2526 0.7452 0.2983; 0.7249 0.2538 0.2934; 0.0332 0.0670 0.2336; 0.0251 0.4031 0.2289", "Ce": "0.4833 0.2587 0.7005; 0.4839 0.7406 0.6986; 0.9886 0.4994 0.6463; 0.0043 0.0003 0.6438; 0.4971 0.2509 0.5863; 0.4971 0.7489 0.5858; 0.9990 0.4998 0.5293; 0.9976 0.0000 0.5288; 0.4988 0.2499 0.4712; 0.4973 0.7500 0.4707; 0.9993 0.5009 0.4143; 0.9992 0.9990 0.4137; 0.4920 0.2496 0.3562; 0.5077 0.7505 0.3537; 0.0125 0.5092 0.3014; 0.0129 0.9912 0.2995"}}, "run_times": ["a crystal's r²SCAN+rVV10 relaxation in VASP, with steps from PET-MAD (12 atoms): 352 s on 16 vCPUs (AMD EPYC).", "a search of the faces with the learned potential PET-MAD, 5 runs (48 to 60 atoms): 311 to 696 s each on 16 vCPUs (AMD EPYC, Intel Xeon).", "a film's r²SCAN+rVV10 relaxation in VASP, with steps from PET-MAD, 7 runs (48 to 60 atoms): 693 to 2,166 s each on 16 vCPUs (AMD EPYC, Intel Xeon).", "relaxations with the learned potential PET-MAD, 3 runs (48 to 60 atoms): 45 to 97 s each on 8 vCPUs (AMD EPYC, Intel Xeon).", "a film's single points in VASP, in r²SCAN+rVV10, r²SCAN, PBEsol and the LDA, with Bader's charges by critic2, 2 runs (48 to 60 atoms): 1,208 to 1,441 s each on 16 vCPUs (AMD EPYC).", "a film's one-shot HSE06 single point in VASP, after one in r²SCAN+rVV10, 2 runs (48 to 60 atoms): 987 to 1,369 s each on 16 vCPUs (AMD EPYC).", "a crystal's single points in VASP, in r²SCAN+rVV10, r²SCAN, PBEsol and the LDA, with Bader's charges by critic2 (12 atoms): 156 s on 8 vCPUs (AMD EPYC).", "a crystal's one-shot HSE06 single point in VASP, after one in r²SCAN+rVV10, 2 runs (12 atoms): 147 to 158 s each on 8 vCPUs (AMD EPYC).", "a crystal's single points in VASP, in r²SCAN+rVV10, r²SCAN, PBEsol and the LDA, with Bader's charges by critic2 (12 atoms): 230 s on 16 vCPUs (AMD EPYC).", "a film's HSE06 single point in VASP, after one in r²SCAN+rVV10 (48 atoms): 6,214 s on 32 vCPUs (Intel Xeon).", "a crystal's HSE06 single point in VASP, after one in r²SCAN+rVV10 (12 atoms): 1,293 s on 16 vCPUs (AMD EPYC).", "a molecule's r²SCAN+rVV10 relaxation in VASP, and its single points in the other functionals (3 atoms): 457 s on 16 vCPUs (AMD EPYC)."]}